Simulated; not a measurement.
{"formula": "Cs8Au5H", "space_group": "I-4", "property": "Mössbauer parameters", "of": {"nucleus": "197Au"}, "method": {"name": "r²SCAN", "program": "dft", "known_error": "Those of linear gold(I) were 11 to 38% too small, and those of square-planar gold(III) up to 1.9 mm/s off, most of all where the measured one is near zero."}, "notes": ["Spin–orbit coupling is left out, which can move the gradients at and beside Au. In our tests it moved some heavy elements' by next to nothing, and Bi's in Bi₂Se₃ by over half.", "The line was fitted to shifts from −1.47 to +2.45 mm/s, so one outside that range may be further off."], "caution": "Some of these results are doubtful; see the notes after them.", "structure": {"cell": {"a": 10.643, "c": 10.83}, "sites": [["Cs", "8g", 0.066, 0.1929, 0.2972], ["Cs", "8g", 0.0765, 0.3239, 0.9441], ["Au", "2a", 0, 0, 0], ["Au", "8g", 0.1247, 0.2509, 0.6213], ["H", "2c", 0, 0.5, 0.25]], "relaxed_in": "r²SCAN", "starting_structure": "a calculated one from the Alexandria database"}, "values": {"sites": {"Au1": {"isomer_shift_mm_per_s": null, "quadrupole_splitting_mm_per_s": -0.03}, "Au2": {"isomer_shift_mm_per_s": null, "quadrupole_splitting_mm_per_s": 0.46, "Vzz_1e21_V_per_m2": 3.99, "asymmetry": 0.69, "Vzz_axis": "at 33° to its shortest bond (to Cs)"}}}, "ground_state": {"method": "r²SCAN", "program": "dft", "energy_above_hull_meV_per_atom": 35, "magnetic_order": "none"}, "notes_on_the_results": {"notes": ["The parameters are for atoms at rest. Velocities are for the γ ray of 77.3 keV. The splitting has the sign of eQVzz, for the ground level's tabulated quadrupole moment Q of +547 mb (Stone, IAEA, INDC(NDS)-0833, 2021). A site's number counts its element's sites in the structure's order.", "At Au1 the isomer shift comes out as +7.94 mm/s.", "At Au1, a coarser mesh of k-points changes the quadrupole splitting by 0.02 mm/s.", "So its gradient, in 10²¹ V/m², isn't given as a value: Vzz = −0.27 along c and η = 0.", "At Au2 the isomer shift comes out as +8.12 mm/s.", "By Löwdin's projections in the DFT code, Au1's d orbitals hold 9.81 electrons, and dxy + dx²−y² − (dxz + dyz)/2 − dz² is −0.01, with z along the axis of Vzz; Au2's d orbitals hold 9.81 electrons, and dxy + dx²−y² − (dxz + dyz)/2 − dz² is +0.01, with z along the axis of Vzz. These counts move charge from anions to cations, so they compare only between sites with like neighbours, and to about 0.03 electron. A positive imbalance makes Vzz more positive, but uneven p orbitals, which aren't counted, often outweigh it.", "The isomer shift is against a source in Pt, from the density at the nucleus by a straight line that is fitted to the measured shifts of 12 sites. It misses those by nearly a fifth of their range, so the shift isn't given as a value.", "The remaining notes are on the crystal's structure and ground state.", "The ground state's Fermi level lies about 0.2 eV above a gap of about 2.5 eV, with 2 electrons between them for every 14 atoms."]}, "run_times": {"this_property": ["r²SCAN single point with electric field gradients (14 atoms, 288 k-points): 84 s on 4 vCPUs (Intel Xeon).", "r²SCAN single point with electric field gradients on a coarser k-mesh as a check (14 atoms, 192 k-points): 1.8 min on 4 vCPUs (Intel Xeon).", "r²SCAN single point (14 atoms, 192 k-points): 35 s on 16 vCPUs (AMD EPYC).", "Together these used 22 vCPU-minutes."]}}